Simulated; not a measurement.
{"formula": "SrAgCrSe3", "space_group": "P2_1/m", "property": "band gap and magnetic moments under pressure", "method": {"name": "r²SCAN, from cells of slightly less and more volume with the shape and atoms relaxed, at 0 K", "program": "dft", "known_error": "In our tests of r²SCAN on nine mostly stiff crystals without moments, the gap's dE/d ln V was on average 1.0 eV from the measured one and its dE/dP 7 meV per GPa, though a soft crystal's error per GPa can be many times that, and those tests say nothing of a magnet's slopes."}, "notes": ["The remaining notes are on the crystal's structure and ground state.", "r²SCAN can choose the wrong magnetic order, or give one to a crystal that really has none."], "caution": "The crystal's structure or ground state is in some doubt; see the notes after the results.", "structure": {"cell": {"a": 7.674, "b": 3.991, "c": 9.308, "beta": 107.11}, "sites": [["Ag", "2e", 0.089, 0.25, 0.0967], ["Sr", "2e", 0.2301, 0.25, 0.7726], ["Cr", "2e", 0.6736, 0.25, 0.6487], ["Se", "2e", 0.1087, 0.25, 0.3789], ["Se", "2e", 0.5493, 0.25, 0.3678], ["Se", "2e", 0.7037, 0.25, 0.9499]], "relaxed_in": "r²SCAN", "starting_structure": "a calculated one from the Open Quantum Materials Database"}, "values": {"gap_slope_with_pressure_meV_per_GPa": 35.8, "gap_slope_with_log_volume_eV": -1.89, "least_direct_gap_slope_with_log_volume_eV": -1.14, "log_moment_slope_with_log_volume": 0.35, "hydrostatic_bulk_modulus_GPa": 52.8}, "ground_state": {"method": "r²SCAN", "program": "dft", "energy_above_hull_meV_per_atom": 78, "band_gap_eV": 0.43, "magnetic_order": "ferromagnetic", "kind_of_order_is_decided_in_this_method": false}, "notes_on_the_results": {"notes": ["With 2% less and more volume (steps of 0.02 in ln V), and the shape and atoms relaxed, in the same magnetic order, the pressure changes by +1.11 and −1.00 GPa, which is a bulk modulus of 52.8 GPa. Each 1% of volume changes a by 0.54%, b by 0.26% and c by 0.19%, and the angles too.", "The r²SCAN gap changes by +38 meV when squeezed and by −38 meV when stretched, so dE/d ln V is −1.89 eV and dE/dP is 35.8 meV per GPa.", "The least direct gap changes by +23 meV when squeezed and by −23 meV when stretched, so its dE/d ln V is −1.14 eV and its dE/dP is 21.5 meV per GPa.", "The integral of the spin density's size, which is 0.63 μB per atom, changes by −0.69% when squeezed and by +0.71% when stretched, so d ln m/d ln V is 0.35. The net moment doesn't change.", "The remaining notes are on the crystal's structure and ground state.", "The magnetic order is undecided, since the lowest states are too close to rank with confidence.", "The gap depends on the order: in r²SCAN and on the same k-points, another state, with opposed spins and no net moment, has a gap that is 0.10 eV wider.", "Without a U, the gap in r²SCAN of a compound with moments on an open d shell can be several times too narrow."]}, "run_times": {"this_property": ["r²SCAN relaxation in a fixed cell, 9 runs (12 atoms, 144 k-points, spin-polarised): from 13 s (1 step) to 51 s (4 steps) on 16 vCPUs (AMD EPYC), summing to 5.2 min.", "r²SCAN single point with band energies, 3 runs (12 atoms, 144 k-points, spin-polarised): from 21 s (bands at 50 k-points) to 30 s (bands at 64 k-points) on 16 vCPUs, summing to 78 s.", "Together these used 1.7 vCPU-hours."]}}